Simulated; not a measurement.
{"formula": "Pt6Cu5Al", "space_group": "Cmmm", "property": "orbital make-up of the electronic states", "method": {"name": "r²SCAN, with Löwdin's projections of the states", "program": "our DFT code", "known_error": "In our tests on 61 crystals, our DFT code and VASP agreed within 0.05 eV on a centre and 1 point on a share nine times in ten, but another choice of orbitals often changes a share by 10 to 60% of itself, and typically moves a centre by 0.1 eV, or by 0.3 for an early metal's d and 0.7 for a metal's p."}, "notes": ["Our DFT code projects the states on free atoms' orbitals, made orthogonal by Löwdin's method, and our own script averages over energy, so counts and shares are approximate.", "A shell's centre is the mean energy of the middle 80% of its filled states, over all its element's atoms, and its marks are the means around their 10% and 90% points. Its count includes its share of the bonds, so a formally empty shell has one too.", "Energies are from the Fermi level, and states are counted down to −12 eV, or −17 for Al 3p. A shell may have gaps between its marks, so its centre is a mean and needn't be a level. Weight in a distant band can pull a mark far out, and the centre too.", "Densities of states are of both spins, and are converged to about 5%, except beside narrow peaks and in dips. Those at the Fermi level are averaged over about 0.1 eV, so beside a steep edge they take in its tail.", "The rest of the states lies in shells that aren't named, such as most elements' outer s, or in no orbital, as between the atoms. Most metals' empty p shells aren't projected on, so their neighbours' counts and shares take in part of that weight.", "These states are calculated without spin–orbit coupling, which would split Pt 5d."], "structure": {"cell": {"a": 3.95, "b": 11.824, "c": 6.958}, "sites": [["Pt", "4k", 0, 0, 0.2595], ["Pt", "8n", 0, 0.3339, 0.2491], ["Cu", "2b", 0.5, 0, 0], ["Cu", "4i", 0, 0.1636, 0], ["Cu", "4j", 0, 0.1718, 0.5], ["Al", "2c", 0.5, 0, 0.5]], "relaxed_in": "r²SCAN", "starting_structure": "a calculated one from the Alexandria database"}, "values": {"filled_shells": {"Pt 5d": {"electrons_per_atom": 9.1, "centre_eV": -3.17, "lower_mark_eV": -5.5, "upper_mark_eV": -0.7}, "Cu 3d": {"electrons_per_atom": 9.7, "centre_eV": -2.37, "lower_mark_eV": -4.3, "upper_mark_eV": -0.9}, "Al 3p": {"electrons_per_atom": 2.2, "centre_eV": -4.75, "lower_mark_eV": -7.5, "upper_mark_eV": -1.4}}, "states_at_the_fermi_level_per_eV_per_atom": 0.4, "mean_states_per_eV_per_atom_in_ranges_from_the_fermi_level": {"−1.5 to 0 eV": 1.42, "−0.3 to 0 eV": 0.6, "0 to 0.3 eV": 0.36, "0 to 1.5 eV": 0.26}, "shares_at_the_fermi_level_percent": {"Pt 5d": 49, "Cu 3d": 24, "Al 3p": 4, "the rest": 23}, "states_at_the_fermi_level_per_eV_per_atom_of_its_element": {"Pt 5d": 0.4, "Cu 3d": 0.23, "Al 3p": 0.19}}, "ground_state": {"method": "r²SCAN", "program": "our DFT code", "energy_above_hull_meV_per_atom": 4, "magnetic_order": "none"}, "notes_on_the_results": {"notes": ["Within 1.5 eV of the Fermi level the density of states, per eV and atom and averaged over about 0.1 eV, is highest (2.43) at the lower end of that range. Within 1.5 eV of the Fermi level it is lowest (0.20) at +1.20 eV."]}, "run_times": {"this_property": ["Our DFT code, r²SCAN single point with density of states (12 atoms, 500 k-points, 3,240-point k-mesh for the density of states): 58 s on 16 vCPUs (AMD EPYC)."]}}